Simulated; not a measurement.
{"formula": "MnFeRh6", "space_group": "P4/mmm", "property": "magnetocrystalline anisotropy and orbital moments", "method": {"name": "r²SCAN with spin–orbit coupling, in the projected form, by second variation, summed by tetrahedra", "program": "dft", "known_error": "On 20 ferromagnetic metals in our tests, given their measured structures and orders, it had the measured easy direction for 16 and the anisotropy constant within a factor of two for 10, but another order can reverse its sign. r²SCAN has no unique form for spins that can tilt. On 60 random magnets with small cells, in the DFT code but with smearing, older PAW data and coarser k-meshes, the spin–orbit part in its multicollinear form, which we trust less, differed from the projected form's by a median of 21%, and had the other sign for 6. In the projected form, second variation came within 10% of self-consistent runs for 56 of the 58 of those that had both."}, "notes": ["In the calculated order, spins are opposed in all of the Fe–Mn pairs at 3.79 Å and in none of the Fe–Fe pairs at 5.35 Å. The real crystal's pattern can be another.", "The anisotropy is for 0 K, and includes the dipolar energy. We haven't tested the orbital moments against measurements.", "An element's sites are numbered as they come in the structure.", "The remaining notes are on the crystal's structure and ground state.", "r²SCAN puts the magnetic metals Cr, Fe and Co too low in energy beside many of their compounds, so one that has been made can seem unstable, most of all where that element is among its competing phases.", "r²SCAN can give a metal moments that are too large, or that the real one lacks, and can choose the wrong order."], "structure": {"cell": {"a": 3.786, "c": 7.584}, "sites": [["Mn", "1a", 0, 0, 0], ["Fe", "1b", 0, 0, 0.5], ["Rh", "1c", 0.5, 0.5, 0], ["Rh", "1d", 0.5, 0.5, 0.5], ["Rh", "4i", 0, 0.5, 0.253]], "relaxed_in": "r²SCAN", "starting_structure": "a calculated one from the Alexandria database"}, "values": {"anisotropy_constant_MJ_per_m3": -0.96, "anisotropy_energy_meV_per_magnetic_atom": -0.33, "easy_plane_at_right_angles_to": "c", "direction_is_clear_of_the_k_point_error": true, "spin_magnetisation_T": 0.08, "orbital_moments_μB": {"spins along c": {"Mn": 0.02, "Fe": 0.058, "Rh1": 0.024, "Rh2": 0.02, "Rh3": 0.023}, "spins along a": {"Mn": 0.023, "Fe": 0.062, "Rh1": 0.019, "Rh2": 0.018, "Rh3": 0.023}}}, "ground_state": {"method": "r²SCAN", "program": "dft", "energy_above_hull_meV_per_atom": 20, "magnetic_order": "ferrimagnetic"}, "notes_on_the_results": {"notes": ["Spin–orbit coupling is added to the collinear state by second variation. In r²SCAN the spin moments within atomic spheres are Mn −3.75, Fe 3.34, Rh1 0.04, Rh2 0.36, Rh3 0.24 μB. The magnetic atoms are taken to be those of Mn and Fe.", "The spins lie in the plane at right angles to c. Along c they cost 0.326 meV per magnetic atom more, so K = −0.96 MJ/m³, to within about 0.04 from the k-points and how they are summed.", "In meV per magnetic atom, the energy along a less that along c is made of −0.230 from spin–orbit coupling in second variation with smearing, +0.002 from removing the smearing and −0.098 from the dipolar fields between the atoms (without a sample's shape). Half the change in each element's spin–orbit energy is Mn −0.006, Fe −0.024, Rh −0.181. That splits what two elements cause together equally between them, and would add up to the first part if second order were exact.", "Orbital moments are means over a site's atoms, projected on orthogonalised (Löwdin) atomic orbitals, in second variation, and positive where parallel to the atom's spin.", "The anisotropy field 2|K|/M would be 30.0 T, but no field, magnetic hardness or energy product is given as a value where μ₀M is under 0.2 T.", "The dipolar part is summed over the spin density of the run without spin–orbit coupling. It leaves out each atom's field on itself, taking an atom to be all the points that lie nearest to it. With touching spheres as the atoms, it would be −0.099 meV per magnetic atom, in place of −0.098.", "In its projected form, r²SCAN sees the spin density only along the direction that is being tested, so a tilt of the spins away from that direction has no exchange field.", "The finest k-mesh has 11,664 points. The directions' energies are summed on it by tetrahedra, which have no smearing but converge more slowly with the k-mesh. The density, the spin and orbital moments and the elements' shares have a Gaussian smearing of 0.1 eV. The PAW data and the cutoff, of 561 eV, are the defaults of the DFT code."]}, "run_times": {"this_property": ["r²SCAN single point (8 atoms, 432 k-points, spin-polarised): 22 s on 4 vCPUs (Intel Xeon).", "NumPy and SciPy, dipolar sum over the spin density: 4 s on 4 vCPUs (Intel Xeon).", "r²SCAN single point with force-theorem magnetic anisotropy, continued from the converged state, 2 runs (8 atoms, 432 k-points, spin-polarised): 3.6 min (3,456-point k-mesh for the non-self-consistent bands) and 7.8 min (11,664-point k-mesh for the non-self-consistent bands) on 4 vCPUs (Intel Xeon).", "Together these used 47 vCPU-minutes."]}}